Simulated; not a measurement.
{"formula": "RbBa2MnCl8", "space_group": "P-1", "property": "effective masses", "method": {"name": "r²SCAN+U+rVV10 without spin–orbit coupling or phonons, as the bare bands' conductivity masses, averaged over each edge's carriers at 300 K", "program": "The DFT code and BoltzTraP2 26.3.1"}, "notes": ["A carrier's mass is the harmonic mean over directions.", "The distance to the next band is the least at one k-point, among the states within 0.1 eV of the edge.", "A density-of-states mass is that of one band with both spins which would hold as many carriers.", "The moments are held in their order, which a real crystal may have lost at 300 K. Another order, even of nearly the same energy, can halve or double a heavy mass.", "Values are capped at 50 mₑ. A heavier mass is only rough, and the interpolation's noise can make it far too light.", "These masses can depend strongly on the U, and with the same U two codes differed by a quarter in one of our tests. Real carriers in such a crystal may hop as small polarons, which are left out.", "Coordinates of k are in the reciprocal axes of the conventional cell.", "The remaining notes are on the crystal's structure and ground state.", "In our tests on five chlorides and bromides, the gap in r²SCAN with a U was up to 1.5 eV too narrow.", "r²SCAN+U+rVV10 can choose the wrong magnetic order, or give one to a crystal that really has none."], "caution": "Some of these results are doubtful; see the notes after them.", "structure": {"cell": {"a": 6.396, "b": 6.748, "c": 8.682, "alpha": 108.19, "beta": 92.52, "gamma": 96.84}, "sites": [["Rb", "1a", 0, 0, 0], ["Ba", "2i", 0.4767, 0.6266, 0.2832], ["Mn", "1b", 0, 0, 0.5], ["Cl", "2i", 0.0093, 0.2825, 0.7413], ["Cl", "2i", 0.2405, 0.2579, 0.3845], ["Cl", "2i", 0.285, 0.8997, 0.6095], ["Cl", "2i", 0.4156, 0.7407, 0.9804]], "relaxed_in": "r²SCAN+U+rVV10 (U = 1.7 eV on Mn)", "starting_structure": "a calculated one from the Alexandria database"}, "values": {"electron_mass_mₑ": 11, "electron_masses_by_direction_mₑ": {"at 4° from [011]": 5.5, "at 4° from a": 12, "at 14° from [01−1]": "over 50"}, "electron_density_of_states_mass_mₑ": 6.3, "effective_density_of_conduction_states_at_300_K_per_cm3": 4e+20, "conduction_bottom_at": "near k = (0.43, −0.25, 0.26)", "distance_to_the_next_conduction_band_of_its_spin_eV": 4.55, "distance_to_the_conduction_bottom_of_the_other_spin_eV": 2.51, "hole_mass_mₑ": 4.3, "hole_masses_by_direction_mₑ": {"at 2° from b": 1.6, "at 10° from [10−1]": 27, "at 28° from [111]": 29}, "hole_density_of_states_mass_mₑ": 4.6, "effective_density_of_valence_states_at_300_K_per_cm3": 2.5e+20, "valence_top_at": "zone-boundary point k = (0, 0, 0.5)", "distance_to_the_next_valence_band_of_its_spin_eV": 0.18, "distance_to_the_valence_top_of_the_other_spin_eV": 0.03}, "ground_state": {"method": "r²SCAN+U+rVV10", "program": "dft", "energy_above_hull_meV_per_atom": 70, "magnetic_order": "ferromagnetic", "kind_of_order_is_decided_in_this_method": false}, "notes_on_the_results": {"notes": ["Electrons, whose edge lies at a point near k = (0.43, −0.25, 0.26): 5.45 mₑ at 4° from [011], 12.2 at 4° from a and 78 at 14° from [01−1], with a harmonic mean of 10.8. Their density-of-states mass, that of one band with both spins which would hold as many carriers as all their valleys do, is 6.30 mₑ. At the edge's own wavevector, the next band of its spin lies 4.99 eV higher. Among the states within 0.1 eV of the edge, that vertical distance falls to about 4.55 eV. The other spin's edge lies about 2.51 eV higher.", "The gap of these bands, 0.81 eV, is well under HSE06's, 1.80, but HSE06 can overstate the gaps of such compounds, so either may be the nearer.", "The remaining notes are on the crystal's structure and ground state.", "The magnetic order is undecided, since the lowest states are too close to rank with confidence."], "on_the_method": {"known_error": "We have no test on magnets or on bands as narrow as its electrons' and holes', whose masses depend strongly on the functional and the U, and whose real carriers often hop as small polarons."}}, "run_times": {"this_property": ["r²SCAN+U+rVV10 single point with band energies, 6 runs (12 atoms, 144 k-points, spin-polarised): from 16 s (bands at 74 k-points) to 66 s (bands at 320 k-points) on 16 vCPUs, summing to 4.0 min.", "BoltzTraP2, band interpolation and Boltzmann transport (12 atoms, 4 bands, 519 irreducible k-points): 7 s on 4 vCPUs (AMD EPYC).", "Together these used 65 vCPU-minutes."]}}